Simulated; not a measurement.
{"formula": "Ni2IrCu", "space_group": "Cmmm", "property": "magnetic ordering temperature, exchange couplings and magnons", "method": {"name": "r²SCAN linear response, with a classical Monte Carlo", "program": "The DFT code and UppASD 6.0.2"}, "notes": ["The spins are turned slightly, with all the electrons free to relax, and the energy is mapped on E = −Σ J e·e over pairs of unit vectors, so a positive J favours parallel spins.", "The Curie–Weiss temperature is much rougher than an ordering temperature, and can have the wrong sign where couplings compete.", "A coupling's neighbours are the number of such pairs that an atom of its first site has, on average.", "The values leave out spin–orbit coupling.", "The remaining notes are on the crystal's structure and ground state.", "r²SCAN can give a metal moments that are too large, or that the real one lacks, and can choose the wrong order."], "caution": "Some of these results are doubtful; see the notes after them.", "values": {"curie_temperature_K": 190, "mean_field_temperature_K": 243, "curie_weiss_temperature_K": 235, "model_keeps_the_order": true, "magnon_bandwidth_meV": 534, "spin_wave_stiffness_meV_Å2": 550, "exchange_stiffness_pJ_per_m": 6.3, "mean_spins_with_what_they_induce_μB": {"Ni": 0.49, "Ir": 0.37}, "chief_couplings": [{"pair": "Ni–Ir", "distance_Å": 2.55, "neighbours": 4, "J_meV": 4.1}, {"pair": "Ni–Ni", "distance_Å": 2.57, "neighbours": 2, "J_meV": 14.9}, {"pair": "Ni–Ni", "distance_Å": 2.57, "neighbours": 2, "J_meV": 6.6}, {"pair": "Ni–Ni", "distance_Å": 3.59, "neighbours": 2, "J_meV": -0.8}, {"pair": "Ni–Ni", "distance_Å": 3.63, "neighbours": 4, "J_meV": -2.0}, {"pair": "Ni–Ni", "distance_Å": 4.41, "neighbours": 2, "J_meV": 3.6}, {"pair": "Ni–Ni", "distance_Å": 4.41, "neighbours": 4, "J_meV": 1.8}, {"pair": "Ni–Ni", "distance_Å": 4.41, "neighbours": 2, "J_meV": -0.3}, {"pair": "Ni–Ni", "distance_Å": 5.1, "neighbours": 4, "J_meV": -3.1}, {"pair": "Ni–Ni", "distance_Å": 5.1, "neighbours": 4, "J_meV": 0.4}, {"pair": "Ir–Ir", "distance_Å": 2.57, "neighbours": 2, "J_meV": 8.1}, {"pair": "Ir–Ir", "distance_Å": 4.41, "neighbours": 4, "J_meV": 1.9}]}, "structure": {"cell": {"a": 5.128, "b": 7.179, "c": 2.568}, "sites": [["Ni", "4e", 0.25, 0.25, 0], ["Ir", "2c", 0.5, 0, 0.5], ["Cu", "2d", 0, 0, 0.5]], "relaxed_in": "r²SCAN", "starting_structure": "a calculated one from the Alexandria database"}, "ground_state": {"method": "r²SCAN", "program": "dft", "energy_above_hull_meV_per_atom": 43, "magnetic_order": "ferromagnetic"}, "notes_on_the_results": {"notes": ["In this calculation it is a metal.", "All of one atom's couplings add up to: Ni +60.3, Ir +67.2 meV. The model fades them out between 12 and 24 Å, and each sum is of the faded ones, though the chief couplings are given whole. Couplings that aren't listed change these sums markedly.", "In the model this order is stable against every small turn, so no spiral, canting or other order lies lower.", "Moments this small change their size as they turn, which the model leaves out, so the temperatures may be wrong by a factor of two or more. Couplings that oppose this order cancel 42% of those that favour it. The Monte Carlo's figure is sensitive to errors in that share.", "The magnons are from linear spin-wave theory without anisotropy. Their stiffness is the geometric mean of three principal values that run from 460 to 670 meV Å². The higher magnons would be broadened by the electrons' spin flips. The model holds these small moments at a fixed size, so its magnons may be far off.", "The response is on a k-mesh of 2,000 points, with a smearing of 0.1 eV.", "A metal's distant couplings converge slowly. In our test on 142 metals of up to 16 atoms, by the force theorem, a k-mesh 1.5 times as fine, with the couplings faded out by 36 Å, changed the mean-field temperature by a median 1%. It changed those stiffnesses and magnon speeds that we would give as values by a median 3%, and one in ten by over 14%, and it reversed the order's stability against small turns in 9 of the metals."]}, "run_times": {"this_property": ["r²SCAN single point (4 atoms, 324 k-points, spin-polarised, light settings): 7 s on 4 vCPUs (Intel Xeon).", "r²SCAN single point with exchange couplings (4 atoms, 2,000 k-points, spin-polarised): 15 min on 8 vCPUs (Intel Xeon).", "UppASD, classical Heisenberg Monte Carlo temperature scan with the model's ground state and spin waves (3 spins and 5,544 couplings per cell, supercells of some thousands of spins): 11 min on 4 vCPUs (AMD EPYC).", "Together these used 2.7 vCPU-hours."]}}